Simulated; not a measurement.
{"reaction": "[WO(OH)₃(H₂O)₂] + HF ⇌ [WOF(OH)₂(H₂O)₂] + H₂O", "what": "Exchange of hydroxide, oxide or water for HF, to give W(V) with 1 × fluoride, at a net charge of 0", "ligand": {"name": "fluoride", "as_a_neutral_molecule": "HF", "SMILES_without_its_movable_protons,_and_with_its_donors_numbered": "[F-:1]"}, "about": "An equilibrium in water at 25 °C and infinite dilution, of the sort that decides what wet etches, cleans and polishes dissolve and keep in solution. A complex here has one central atom, and is given in its lowest form found, with whatever number of bound waters that has. Ions and ligands are crossed to fill series, so many of these species would really precipitate, polymerise or react further, or form too slowly to be seen, and none of that is considered.", "series": ["Exchange of hydroxide, oxide or water for HF, to give M(V) with 1 × fluoride, at a net charge of 0", "Exchange of hydroxide, oxide or water for L, with a charge of 0, to give W(V) with 1 × L, at a net charge of 0", "Exchange of hydroxide, oxide or water for HF, to give W(V) with n × fluoride, at a net charge of 0", "Exchange of hydroxide, oxide or water for HF, to give W(V) with 1 × fluoride, at a net charge of q"], "method": {"solvent": "There are two models of the water, both inside a continuum. The fuller one gives each solute 12 explicit outer waters, beyond any that are bound to its centre. The other has no outer waters. The continuum has no hydrogen bonds, and hydrates small or highly charged ions too weakly, so without outer waters a reaction that neutralises charge is often too favourable by many powers of ten.", "structures": "The learned potential OrbMol-v2, with a cheap continuum and corrections from DFT, searched the number of bound waters, the donors, the protons' places, the shape and the conformation. The lowest forms were then relaxed in B3LYP-D4 by PySCF, in C-PCM water with SMD's radii, with def2-SVP on H to F, def2-TZVP on heavier atoms (less the main groups' f functions), and diffuse functions on N, chalcogens and halogens. They were ranked by their free energy in ωB97M-V, the main method, less 8 kJ/mol for each bound water, which is our estimate of its gain from outer waters. The lowest was given outer waters, as were any close second and any likely form with one or two more bound waters, which may last only among outer ones. The lowest of those was then taken, by that method and the potential's vibrations, or by DFT's own where those were in doubt. It's used in every method. The model with no outer waters uses the form from which that cluster was begun, which needn't be its own lowest. Except under its clusters, a species is described below as it is with no outer waters.", "outer_waters": "The learned potential searched about 250 arrangements of the outer waters on that form, and B3LYP-D4 relaxed the whole of the likeliest cluster in which the solute keeps its protons and ligands. Its vibrations are from one-sided differences of DFT's forces, less the potential's estimate of their anharmonic error. A solute X has the chemical potential of X(H₂O)₁₂, less that of (H₂O)₁₂ at a twelfth of the liquid's concentration. One minimum so stands for the liquid's many arrangements. Bound waters may come off as it relaxes, which leaves more than 12 outer ones, and those further ones are subtracted at water's own chemical potential. The solute's conformation isn't searched again among the waters, so it may keep an inner hydrogen bond that they would really open. A free ligand, or an ion with only water's ligands, usually has the mean of two or three independent searches. Any CCSD(T) value with outer waters is ωB97M-V's, plus what CCSD(T) changes in the reaction without them, in which each proton is for this counted as H₃O⁺ less H₂O. There is none if a species has another form among the waters.", "free_energies": "All methods share the terms for nuclear motion: a rigid rotor with B3LYP-D4's unscaled harmonic vibrations, from differences of its forces, with Grimme's free-rotor entropy for modes under about 100 cm⁻¹. Small imaginary wavenumbers, which waters' nearly free turns often give, count as real. The terms include the spin's multiplicity and the symmetry number, which for a complex and its clusters is that of its donors on the nearest ideal polyhedron, halved if it's chiral and its ligand isn't. A linear complex has the whole molecule's, if that is larger. Other forms, conformers and orbital degeneracy aren't counted. Solutes are at 1 mol/L, and water is the pure liquid.", "stand_ins": "So it searched again, with a closed-shell element standing in for the centre, for the outer waters of [WO(OH)₃(H₂O)₂], and for the outer waters of [WOF(OH)₂(H₂O)₂]. DFT relaxed both results with the real element, and the second was taken if it was clearly lower or a new form.", "energies": "Final energies are single points by PySCF, in the def2-TZVPD basis with density fitting, in SMD's continuum of water at 25 °C, with SMD18's radii for Br and I and at least 2 Å for each metal. Elements past Kr have def2's scalar-relativistic core potentials, and there is no other relativity, no spin–orbit coupling and no counterpoise correction. The second continuum is C-PCM, with 1.2 times the van der Waals radii (1.32 Å for H, and at least 2.4 Å for metals) and no surface tensions. The values in a vacuum are on the same structures. There most ions with two or more negative charges don't bind their last electrons, which only the basis holds in. Open shells are unrestricted. Several fillings of the centre's open shell were tried where its levels lie close.", "water": "With outer waters, a water molecule's chemical potential is the step from (H₂O)₁₂ to (H₂O)₁₃, by the means of about 16 searches of each. Without them, it's that of one molecule in the continuum, at 55.34 mol/L.", "properties": "Charges, spins and Wiberg's bond orders are of ωB97M-V's orbitals in SMD, in intrinsic atomic orbitals that are built on the free atoms' Hartree–Fock orbitals. The frontier levels are that calculation's too, where the lowest empty one is often a diffuse state, and the dipole is about the centre of mass.", "tests": "Of 464 species that were searched again with twice the starts, 13 came out over 14 kJ/mol lower with outer waters, which is 2.5 powers of ten in a constant, and 13 as much higher. The largest fall was 25 kJ/mol. Of 925 searches of outer waters on ions that had several, 1 ended over 25 kJ/mol above their middle one, or the lower of two. Such a stray is left out, but wouldn't be noticed in a complex with a ligand, which nearly always has only one. In 189 reactions with no outer waters, ωB97M-V/def2-QZVPPD was 2.9 kJ/mol from the main method on average (4.2% of their free energies' mean size). In 189 reactions with no outer waters, ωB97M-V by Psi4 was 0.9 kJ/mol from the main method on average (1.3% of their free energies' mean size).", "runs": "The runs below include those on rival forms, whose warnings needn't apply to the forms that are used."}, "results": [{"model": "with 12 outer waters", "equation": "[WO(OH)₃(H₂O)₂] + HF ⇌ [WOF(OH)₂(H₂O)₂] + H₂O", "known_error": "We found too few measured constants of this sort to check it. As a rough guide, this is the check of our binding constants. Against 553 binding constants that were measured, or follow from measured constants, ωB97M-V's values with 12 outer waters were 2.5 powers of ten off on average (50% of their mean size), with a mean error of +1.8.", "scatter": "Independent searches of one solute's outer waters scatter by about 6 kJ/mol, which here is a standard deviation of about 1.4 in the value.", "log₁₀ K of exchange": {"ωB97M-V": 4.7, "PBE0-D3(BJ)": 4.3, "r²SCAN-D4": 3.4}, "agreement": "The 3 methods agree in sign, and span 1.3, or 28% of ωB97M-V's value. They share the structures and the model of the water, whose errors aren't in that spread."}, {"model": "with no outer waters", "equation": "[WO(OH)₃(H₂O)₂] + HF ⇌ [WOF(OH)₂(H₂O)₂] + H₂O", "known_error": "We found too few measured constants of this sort to check it. As a rough guide, this is the check of our binding constants. Against 553 binding constants that were measured, or follow from measured constants, ωB97M-V's values with no outer waters were 9.3 powers of ten off on average (185% of their mean size), with a mean error of +9.3.", "log₁₀ K of exchange": {"ωB97M-V": 7.9, "PBE0-D3(BJ)": 7.5, "r²SCAN-D4": 8.2, "LC-ωPBE-D3(BJ)": 8.2}, "agreement": "The 4 methods agree in sign, and span 0.7, or 9% of ωB97M-V's value. They share the structures and the model of the water, whose errors aren't in that spread.", "in_another_continuum": {"ωB97M-V in C-PCM": 7.6}}], "free_energy's_parts_kJ_per_mol": {"ωB97M-V energy in a vacuum": -33.8, "ωB97M-V SMD solvation": -20.3, "B3LYP-D4 nuclear motion, with spin and symmetry": 8.8, "total with no outer waters": -45.3, "ωB97M-V change to the model with outer waters": 18.7, "total with 12 outer waters": -26.6}, "species": [{"species": "[WO(OH)₃(H₂O)₂]", "spin": "doublet", "spins_tried": ["doublet"], "ωB97M-V_⟨S²⟩": 0.754, "coordination_number": 6, "shape": "distorted octahedral", "opposite_each_other": ["H₂O and O", "H₂O and OH", "OH and OH"], "bonds_to_the_centre": [{"donor": "O", "B3LYP-D4_lengths_Å": [1.729], "ωB97M-V_bond_orders": [1.73]}, {"donor": "OH", "B3LYP-D4_lengths_Å": [1.953, 1.985, 1.991], "ωB97M-V_bond_orders": [0.77, 0.68, 0.67]}, {"donor": "H₂O", "B3LYP-D4_lengths_Å": [2.185, 2.422], "ωB97M-V_bond_orders": [0.32, 0.18]}], "ωB97M-V_charges_e": {"W": 1.91, "O": -0.72, "OH, on average": -0.5, "H₂O, on average": 0.16}, "ωB97M-V_spin_on_the_centre": 0.96, "most_positive_proton": {"on": "O", "ωB97M-V_charge_e": 0.447, "B3LYP-D4_bond_length_Å": 0.973}, "ωB97M-V_levels_eV": {"highest filled": -7.814, "lowest empty": 0.632}, "ωB97M-V_dipole_D": 13.62, "ωB97M-V_SMD_solvation_energy_kJ_per_mol": -193.9, "B3LYP-D4_zero_point_energy_kJ_per_mol": 240.3, "symmetry_number": 1, "searched": {"relaxations by the learned potential": 264, "constitutions ranked by DFT": 16, "forms that DFT began to relax": 6}, "other_forms": [{"form": "[WO(OH)₃(H₂O)]", "spin": "doublet", "shape": "trigonal bipyramidal", "donors": {"OH": 3, "O": 1, "H₂O": 1}, "free_energy_above_it_with_no_outer_waters_kJ_per_mol": {"ωB97M-V": -7.4, "PBE0-D3(BJ)": -13.0, "r²SCAN-D4": -7.8, "LC-ωPBE-D3(BJ)": -9.9}}], "forms_compared_with_outer_waters": {"about": "Each is from its own search, and as DFT left it. Their free energies are by ωB97M-V and the learned potential's vibrations, and are unsure by about 10 kJ/mol. ", "forms": [{"form": "[WO(OH)₃(H₂O)₂]", "spin": "doublet", "shape": "octahedral", "donors": {"O": 1, "OH": 3, "H₂O": 2}, "free_energy_kJ_per_mol": 0}, {"form": "[WO(OH)₃(H₂O)]", "spin": "doublet", "shape": "trigonal bipyramidal", "donors": {"OH": 3, "O": 1, "H₂O": 1}, "free_energy_kJ_per_mol": 18}]}, "its_clusters_with_outer_waters": [{"hydrogen_bonds_given_to_the_outer_waters": 7, "hydrogen_bonds_taken_from_them": 5, "ωB97M-V_charge_on_them_e": 0.14, "B3LYP-D4_bonds_to_the_centre_Å": {"O": [1.739], "OH": [1.958, 1.996, 2.005], "H₂O": [2.163, 2.355]}, "ωB97M-V_chemical_potential_less_that_with_no_outer_waters_kJ_per_mol": -19.6}, {"hydrogen_bonds_given_to_the_outer_waters": 7, "hydrogen_bonds_taken_from_them": 6, "ωB97M-V_charge_on_them_e": 0.01, "B3LYP-D4_bonds_to_the_centre_Å": {"O": [1.724], "OH": [1.959, 2.006, 2.019], "H₂O": [2.142, 2.411]}, "ωB97M-V_chemical_potential_less_that_with_no_outer_waters_kJ_per_mol": -17.7}]}, {"species": "HF", "spin": "singlet", "most_positive_proton": {"on": "F", "ωB97M-V_charge_e": 0.511, "B3LYP-D4_bond_length_Å": 0.936}, "ωB97M-V_most_negative_donor's_charge_e": -0.51, "ωB97M-V_levels_eV": {"highest filled": -14.327, "lowest empty": 2.126}, "ωB97M-V_dipole_D": 2.17, "ωB97M-V_SMD_solvation_energy_kJ_per_mol": -17.9, "B3LYP-D4_zero_point_energy_kJ_per_mol": 23.4, "symmetry_number": 1, "searched": {"relaxations by the learned potential": 88, "constitutions ranked by DFT": 1, "forms that DFT began to relax": 1}, "its_clusters_with_outer_waters": [{"hydrogen_bonds_given_to_the_outer_waters": 1, "hydrogen_bonds_taken_from_them": 2, "ωB97M-V_charge_on_them_e": 0.17, "ωB97M-V_chemical_potential_less_that_with_no_outer_waters_kJ_per_mol": -12.1}, {"hydrogen_bonds_given_to_the_outer_waters": 1, "hydrogen_bonds_taken_from_them": 1, "ωB97M-V_charge_on_them_e": 0.16, "ωB97M-V_chemical_potential_less_that_with_no_outer_waters_kJ_per_mol": -9.1}, {"hydrogen_bonds_given_to_the_outer_waters": 1, "hydrogen_bonds_taken_from_them": 2, "ωB97M-V_charge_on_them_e": 0.17, "ωB97M-V_chemical_potential_less_that_with_no_outer_waters_kJ_per_mol": -8.6}]}, {"species": "[WOF(OH)₂(H₂O)₂]", "spin": "doublet", "spins_tried": ["doublet"], "ωB97M-V_⟨S²⟩": 0.754, "coordination_number": 6, "shape": "distorted octahedral", "opposite_each_other": ["F and OH", "H₂O and O", "H₂O and OH"], "bonds_to_the_centre": [{"donor": "F", "B3LYP-D4_lengths_Å": [1.982], "ωB97M-V_bond_orders": [0.54]}, {"donor": "O", "B3LYP-D4_lengths_Å": [1.723], "ωB97M-V_bond_orders": [1.77]}, {"donor": "OH", "B3LYP-D4_lengths_Å": [1.947, 1.967], "ωB97M-V_bond_orders": [0.79, 0.72]}, {"donor": "H₂O", "B3LYP-D4_lengths_Å": [2.192, 2.369], "ωB97M-V_bond_orders": [0.32, 0.2]}], "ωB97M-V_charges_e": {"W": 1.94, "F": -0.63, "H₂O, on average": 0.17, "OH, on average": -0.47, "O": -0.7}, "ωB97M-V_spin_on_the_centre": 0.95, "most_positive_proton": {"on": "O", "ωB97M-V_charge_e": 0.447, "B3LYP-D4_bond_length_Å": 0.974}, "ωB97M-V_levels_eV": {"highest filled": -7.858, "lowest empty": 0.625}, "ωB97M-V_dipole_D": 14.94, "ωB97M-V_SMD_solvation_energy_kJ_per_mol": -201.3, "B3LYP-D4_zero_point_energy_kJ_per_mol": 212.1, "symmetry_number": 0.5, "searched": {"relaxations by the learned potential": 132, "constitutions ranked by DFT": 8, "forms that DFT began to relax": 7}, "other_forms": [{"form": "[WOF(OH)₂(H₂O)]", "spin": "doublet", "shape": "trigonal bipyramidal", "donors": {"F": 1, "O": 1, "OH": 2, "H₂O": 1}, "free_energy_above_it_with_no_outer_waters_kJ_per_mol": {"ωB97M-V": 8.8, "PBE0-D3(BJ)": 4.5, "r²SCAN-D4": 10.8, "LC-ωPBE-D3(BJ)": 6.2}}], "B3LYP-D4_harmonic_wavenumbers_cm⁻¹": "99 102 133 146 162 175 184 211 227 256 260 280 312 344 380 392 435 508 568 574 616 658 814 915 950 1570 1594 3717 3748 3752 3767 3788 3826", "B3LYP-D4_atoms_Å": "W 0.000 0.000 0.000; F -1.819 -0.392 0.683; O -0.010 -2.013 -0.868; O 1.297 0.569 -1.364; O -1.436 0.252 -1.867; O -0.367 1.878 0.361; O 0.978 -0.487 1.333; H -2.218 -0.324 -1.902; H 0.263 2.507 -0.027; H 0.365 -2.129 -1.758; H 1.644 -0.118 -1.956; H -1.014 0.181 -2.739; H -0.842 -2.518 -0.848", "its_clusters_with_outer_waters": [{"hydrogen_bonds_given_to_the_outer_waters": 6, "hydrogen_bonds_taken_from_them": 3, "ωB97M-V_charge_on_them_e": 0.2, "B3LYP-D4_bonds_to_the_centre_Å": {"F": [1.98], "O": [1.727], "OH": [1.958, 1.987], "H₂O": [2.142, 2.342]}, "ωB97M-V_chemical_potential_less_that_with_no_outer_waters_kJ_per_mol": -18.9}], "the_first_cluster's_B3LYP-D4_atoms_Å": "W 0.000 0.000 0.000; F -1.521 -0.243 1.244; O -0.169 -2.103 -0.374; O 0.933 0.243 -1.737; O -1.834 -0.101 -1.452; O -0.414 1.912 0.079; O 1.325 -0.159 1.096; H -2.688 -0.449 -1.079; H -0.182 2.526 -0.653; H 0.095 -2.392 -1.295; H 1.129 -0.581 -2.217; H -1.705 -0.569 -2.316; H -1.054 -2.517 -0.150; O -4.797 1.440 0.548; H -4.976 1.940 -0.284; H -3.990 1.881 0.915; O 1.114 2.097 -3.702; H 0.354 1.862 -4.274; H 1.086 1.414 -2.982; O -5.032 2.893 -1.811; H -4.119 2.731 -2.159; H -5.626 2.529 -2.484; O -2.538 -3.055 0.335; H -2.864 -3.863 -0.089; H -3.194 -2.348 0.117; O -1.507 -1.188 -3.933; H -2.277 -1.657 -4.291; H -1.452 -0.330 -4.428; O -2.477 2.338 -2.634; H -2.259 1.520 -2.129; H -1.778 2.979 -2.374; O -2.558 2.752 1.475; H -1.762 2.459 0.952; H -2.652 3.696 1.281; O 0.624 -2.464 -2.863; H 0.893 -3.300 -3.271; H -0.127 -2.111 -3.401; O -0.169 3.738 -1.997; H 0.136 4.654 -1.932; H 0.392 3.291 -2.686; O -4.161 -0.969 -0.403; H -4.434 -0.098 0.011; H -4.836 -1.169 -1.069; O -1.330 1.335 -4.910; H -1.847 1.777 -4.189; H -1.719 1.632 -5.746; O -2.036 -3.168 3.086; H -2.423 -3.989 3.423; H -2.249 -3.168 2.126"}], "run_times": ["a search by a learned potential (OrbMol-v2, with a cheap continuum), with single points by B3LYP-D4 in C-PCM water in PySCF, 3 runs (2 to 14 atoms): 18 to 159 s each on 8 vCPUs (AMD EPYC, Intel Xeon).", "relaxation of the likeliest forms by B3LYP-D4 in C-PCM water, in PySCF, 2 runs (13 to 14 atoms): 306 to 498 s each on 8 vCPUs (AMD EPYC).", "a search by a learned potential (OrbMol-v2, with a cheap continuum), with single points and forces by B3LYP-D4 in C-PCM water in PySCF, 2 runs (13 to 17 atoms): 142 to 169 s each on 8 vCPUs (AMD EPYC, Intel Xeon).", "relaxation of the likeliest forms by B3LYP-D4 in C-PCM water, in PySCF, 2 runs (2 to 3 atoms): 16 to 17 s each on 4 vCPUs (AMD EPYC).", "vibrations by B3LYP-D4 in C-PCM water, in PySCF, 4 runs (2 to 11 atoms): 5 to 345 s each on 4 vCPUs (AMD EPYC).", "def2-TZVPD single points in PySCF, in four functionals in SMD water, and in ωB97M-V also in C-PCM and a vacuum, 8 runs (2 to 14 atoms): 9 to 376 s each on 4 vCPUs (AMD EPYC).", "vibrations by B3LYP-D4 in C-PCM water, in PySCF, 2 runs (13 to 14 atoms): 214 to 241 s each on 16 vCPUs (AMD EPYC).", "a search of outer waters by a learned potential (OrbMol-v2, with a cheap continuum), 8 runs (38 to 50 atoms): 374 to 958 s each on 32 vCPUs (AMD EPYC, Intel Xeon).", "relaxation with outer waters by B3LYP-D4 in C-PCM water, in PySCF, 13 runs (38 to 50 atoms): 313 to 2,383 s each on 16 vCPUs (AMD EPYC, Intel Xeon).", "a search of outer waters by a learned potential (OrbMol-v2, with a cheap continuum), with a closed-shell stand-in for the centre, 5 runs (47 to 50 atoms): 618 to 1,675 s each on 32 vCPUs (AMD EPYC, Intel Xeon).", "def2-TZVPD single points in PySCF, in three functionals in SMD water, 5 runs (47 to 50 atoms): 1,090 to 1,819 s each on 16 vCPUs (AMD EPYC, Intel Xeon).", "vibrations with outer waters by B3LYP-D4 in C-PCM water, in PySCF, 12 runs (38 to 50 atoms): 856 to 2,042 s each on 32 vCPUs (AMD EPYC, Intel Xeon).", "def2-TZVPD single points in PySCF, in three functionals in SMD water, 3 runs (38 atoms): 551 to 857 s each on 8 vCPUs (AMD EPYC, Intel Xeon)."]}